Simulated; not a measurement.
{"series": "Guests in orthorhombic MoN, on the Mo site", "what_changes": "the guest", "about": "These values are gathered from the members' own records, and the series may have further members that aren't given here. A pair of members is compared in the methods that have both. The methods disagree on it if two put it in opposite orders, each by more than any stated margin, and it's otherwise too close to tell if one is within that margin. Signs are counted likewise. A percentage is null where the mean size is within the margin. Agreement between methods doesn't show that they're right.", "quantities": [{"quantity": "the solution energy from the guest's element, with the replaced atom going to its own pure element, in eV", "methods_and_checks": ["Calculated in the DFT code at 0 K, at r²SCAN's structures, which began from a learned potential's search. The other methods are single points. These solution energies haven't been checked against measurements."], "members": [{"member": "Li", "note": "Its own record lists a doubt.", "r²SCAN": -0.79, "PBEsol": -0.74, "RPBE": -0.98, "optB86b-vdW": -0.77}, {"member": "Be", "note": "Its own record lists a doubt.", "r²SCAN": 0.43, "PBEsol": 0.49, "RPBE": 0.24, "optB86b-vdW": 0.42}, {"member": "Na", "note": "Its own record lists a doubt.", "r²SCAN": 0.76, "PBEsol": 1.02, "RPBE": 0.82, "optB86b-vdW": 0.86}, {"member": "Mg", "note": "Its own record lists a doubt.", "r²SCAN": -0.76, "PBEsol": -0.54, "RPBE": -0.7, "optB86b-vdW": -0.67}, {"member": "Al", "note": "Its own record lists a doubt.", "r²SCAN": -0.37, "PBEsol": -0.26, "RPBE": -0.35, "optB86b-vdW": -0.33}, {"member": "Si", "note": "Its own record lists a doubt.", "r²SCAN": 1.91, "PBEsol": 1.59, "RPBE": 1.7, "optB86b-vdW": 1.77}, {"member": "K", "note": "Its own record lists a doubt.", "r²SCAN": 4.28, "PBEsol": 4.24, "RPBE": 4.27, "optB86b-vdW": 4.02}, {"member": "Ca", "note": "Its own record lists a doubt.", "r²SCAN": -0.07, "PBEsol": -0.06, "RPBE": 0.01, "optB86b-vdW": -0.24}, {"member": "Sc", "note": "Its own record lists a doubt.", "r²SCAN": -2.52, "PBEsol": -2.49, "RPBE": -2.38, "optB86b-vdW": -2.55}, {"member": "Ti", "note": "Its own record lists a doubt.", "r²SCAN": -2.46, "PBEsol": -2.41, "RPBE": -2.32, "optB86b-vdW": -2.42}, {"member": "V", "note": "Its own record lists a doubt.", "r²SCAN": -1.35, "PBEsol": -1.25, "RPBE": -1.25, "optB86b-vdW": -1.26}, {"member": "Cr", "note": "Its own record lists a doubt.", "r²SCAN": 0.01, "PBEsol": 0.15, "RPBE": 0.08, "optB86b-vdW": 0.13}, {"member": "Fe", "note": "Its own record lists a doubt.", "r²SCAN": 1.02, "PBEsol": 1.21, "RPBE": 0.98, "optB86b-vdW": 1.17}, {"member": "Co", "note": "Its own record lists a doubt.", "r²SCAN": 1.22, "PBEsol": 1.63, "RPBE": 1.36, "optB86b-vdW": 1.59}, {"member": "Ni", "note": "Its own record lists a doubt.", "r²SCAN": 1.71, "PBEsol": 1.9, "RPBE": 1.71, "optB86b-vdW": 1.9}, {"member": "Cu", "note": "Its own record lists a doubt.", "r²SCAN": 2.05, "PBEsol": 2.08, "RPBE": 1.86, "optB86b-vdW": 2.06}, {"member": "Zn", "note": "Its own record lists a doubt.", "r²SCAN": 1.53, "PBEsol": 1.54, "RPBE": 1.43, "optB86b-vdW": 1.54}, {"member": "Ga", "note": "Its own record lists a doubt.", "r²SCAN": 1.99, "PBEsol": 2.04, "RPBE": 1.96, "optB86b-vdW": 2.08}, {"member": "Ge", "note": "Its own record lists a doubt.", "r²SCAN": 3.7, "PBEsol": 3.4, "RPBE": 3.33, "optB86b-vdW": 3.44}, {"member": "Y", "note": "Its own record lists a doubt.", "r²SCAN": -0.86, "PBEsol": -0.86, "RPBE": -0.86, "optB86b-vdW": -0.98}, {"member": "Zr", "note": "Its own record lists a doubt.", "r²SCAN": -1.86, "PBEsol": -1.83, "RPBE": -1.81, "optB86b-vdW": -1.88}, {"member": "Nb", "note": "Its own record lists a doubt.", "r²SCAN": -1.25, "PBEsol": -1.14, "RPBE": -1.17, "optB86b-vdW": -1.17}, {"member": "Ru", "note": "Its own record lists a doubt.", "r²SCAN": 1.82, "PBEsol": 1.9, "RPBE": 1.8, "optB86b-vdW": 1.88}, {"member": "Rh", "note": "Its own record lists a doubt.", "r²SCAN": 2.48, "PBEsol": 2.38, "RPBE": 2.24, "optB86b-vdW": 2.39}, {"member": "Pd", "note": "Its own record lists a doubt.", "r²SCAN": 2.99, "PBEsol": 2.94, "RPBE": 2.73, "optB86b-vdW": 2.93}, {"member": "Ag", "note": "Its own record lists a doubt.", "r²SCAN": 3.74, "PBEsol": 3.76, "RPBE": 3.54, "optB86b-vdW": 3.72}, {"member": "Cd", "note": "Its own record lists a doubt.", "r²SCAN": 3.22, "PBEsol": 3.39, "RPBE": 3.23, "optB86b-vdW": 3.33}, {"member": "In", "note": "Its own record lists a doubt.", "r²SCAN": 3.21, "PBEsol": 3.44, "RPBE": 3.34, "optB86b-vdW": 3.43}, {"member": "Sn", "note": "Its own record lists a doubt.", "r²SCAN": 4.15, "PBEsol": 4.25, "RPBE": 4.09, "optB86b-vdW": 4.23}, {"member": "Sb", "note": "Its own record lists a doubt.", "r²SCAN": 5.44, "PBEsol": 5.05, "RPBE": 4.89, "optB86b-vdW": 5.08}, {"member": "La", "note": "Its own record lists a doubt.", "r²SCAN": 1.93, "PBEsol": 1.85, "RPBE": 1.6, "optB86b-vdW": 1.68}, {"member": "Hf", "note": "Its own record lists a doubt.", "r²SCAN": -1.94, "PBEsol": -2.02, "RPBE": -1.88, "optB86b-vdW": -2.03}, {"member": "Ta", "note": "Its own record lists a doubt.", "r²SCAN": -1.17, "PBEsol": -1.07, "RPBE": -1.07, "optB86b-vdW": -1.09}, {"member": "W", "note": "Its own record lists a doubt.", "r²SCAN": 0.38, "PBEsol": 0.37, "RPBE": 0.37, "optB86b-vdW": 0.36}, {"member": "Re", "note": "Its own record lists a doubt.", "r²SCAN": 1.3, "PBEsol": 1.37, "RPBE": 1.33, "optB86b-vdW": 1.37}, {"member": "Os", "note": "Its own record lists a doubt.", "r²SCAN": 2.57, "PBEsol": 2.63, "RPBE": 2.54, "optB86b-vdW": 2.61}, {"member": "Ir", "note": "Its own record lists a doubt.", "r²SCAN": 3.36, "PBEsol": 3.3, "RPBE": 3.19, "optB86b-vdW": 3.29}, {"member": "Pt", "note": "Its own record lists a doubt.", "r²SCAN": 4.01, "PBEsol": 3.93, "RPBE": 3.7, "optB86b-vdW": 3.9}, {"member": "Au", "note": "Its own record lists a doubt.", "r²SCAN": 4.97, "PBEsol": 4.88, "RPBE": 4.6, "optB86b-vdW": 4.84}, {"member": "Bi", "note": "Its own record lists a doubt.", "r²SCAN": 6.32, "PBEsol": 5.95, "RPBE": 5.71, "optB86b-vdW": 5.9}], "agreement": {"margin": 0.05, "PBEsol against r²SCAN": {"on_each_member's_sign": {"agree": 39, "disagree": 0, "too_close_to_tell": 1}, "on_each_pair's_order": {"agree": 760, "disagree": 6, "too_close_to_tell": 14}, "mean_difference": 0.0227, "mean_absolute_difference_as_percent_of_the_mean_size": 5.5, "mean_absolute_difference_in_changes_between_members_as_percent_of_their_mean_size": 6.7}, "RPBE against r²SCAN": {"on_each_member's_sign": {"agree": 38, "disagree": 0, "too_close_to_tell": 2}, "on_each_pair's_order": {"agree": 765, "disagree": 6, "too_close_to_tell": 9}, "mean_difference": -0.0805, "mean_absolute_difference_as_percent_of_the_mean_size": 6.6, "mean_absolute_difference_in_changes_between_members_as_percent_of_their_mean_size": 7.8}, "optB86b-vdW against r²SCAN": {"on_each_member's_sign": {"agree": 39, "disagree": 0, "too_close_to_tell": 1}, "on_each_pair's_order": {"agree": 763, "disagree": 7, "too_close_to_tell": 10}, "mean_difference": -0.0142, "mean_absolute_difference_as_percent_of_the_mean_size": 5.3, "mean_absolute_difference_in_changes_between_members_as_percent_of_their_mean_size": 6.5}}}, {"quantity": "the migration barrier of the guest and a vacancy as a pair, along the easiest direction, in eV", "methods_and_checks": ["Calculated in the DFT code at 0 K, at r²SCAN's structures, which began from a learned potential's search. The other methods are single points. In compounds, activation energies were on average 51% off the measured ones, and 9 of 10 were too high. That misses our mark for the values."], "members": [{"member": "Li", "note": "Its own record lists a doubt.", "r²SCAN": 2.36, "PBEsol": 2.74, "RPBE": 2.45, "optB86b-vdW": 2.58}, {"member": "Be", "note": "Its own record lists a doubt.", "r²SCAN": 3.07, "PBEsol": 3.26, "RPBE": 2.92, "optB86b-vdW": 3.17}, {"member": "Na", "note": "Its own record lists a doubt.", "r²SCAN": 2.77, "PBEsol": 2.94, "RPBE": 2.68, "optB86b-vdW": 2.83}, {"member": "Mg", "note": "Its own record lists a doubt.", "r²SCAN": 2.88, "PBEsol": 3.23, "RPBE": 2.87, "optB86b-vdW": 3.08}, {"member": "Al", "note": "Its own record lists a doubt.", "r²SCAN": 2.77, "PBEsol": 3.14, "RPBE": 2.73, "optB86b-vdW": 2.98}, {"member": "Si", "note": "Its own record lists a doubt.", "r²SCAN": 3.06, "PBEsol": 3.22, "RPBE": 2.85, "optB86b-vdW": 3.13}, {"member": "K", "note": "Its own record lists a doubt.", "r²SCAN": 2.92, "PBEsol": 3.16, "RPBE": 2.9, "optB86b-vdW": 3.03}, {"member": "Ca", "note": "Its own record lists a doubt.", "r²SCAN": 3.2, "PBEsol": 3.3, "RPBE": 3.09, "optB86b-vdW": 3.21}, {"member": "Sc", "note": "Its own record lists a doubt.", "r²SCAN": 3.05, "PBEsol": 3.18, "RPBE": 2.86, "optB86b-vdW": 3.08}, {"member": "Ti", "note": "Its own record lists a doubt.", "r²SCAN": 2.74, "PBEsol": 3.1, "RPBE": 2.74, "optB86b-vdW": 2.96}, {"member": "V", "note": "Its own record lists a doubt.", "r²SCAN": 2.35, "PBEsol": 2.63, "RPBE": 2.24, "optB86b-vdW": 2.5}, {"member": "Cr", "note": "Its own record lists a doubt.", "r²SCAN": 2.54, "PBEsol": 2.54, "RPBE": 2.34, "optB86b-vdW": 2.46}, {"member": "Fe", "note": "Its own record lists a doubt.", "r²SCAN": 2.34, "PBEsol": 2.35, "RPBE": 2.17, "optB86b-vdW": 2.29}, {"member": "Co", "note": "Its own record lists a doubt.", "r²SCAN": 2.29, "PBEsol": 2.27, "RPBE": 2.14, "optB86b-vdW": 2.22}, {"member": "Ni", "note": "Its own record lists a doubt.", "r²SCAN": 2.37, "PBEsol": 2.59, "RPBE": 2.3, "optB86b-vdW": 2.49}, {"member": "Cu", "note": "Its own record lists a doubt.", "r²SCAN": 2.55, "PBEsol": 2.82, "RPBE": 2.59, "optB86b-vdW": 2.71}, {"member": "Zn", "note": "Its own record lists a doubt.", "r²SCAN": 2.95, "PBEsol": 3.35, "RPBE": 3.0, "optB86b-vdW": 3.21}, {"member": "Ga", "note": "Its own record lists a doubt.", "r²SCAN": 3.08, "PBEsol": 3.49, "RPBE": 3.07, "optB86b-vdW": 3.31}, {"member": "Ge", "note": "Its own record lists a doubt.", "r²SCAN": 2.78, "PBEsol": 3.03, "RPBE": 2.65, "optB86b-vdW": 2.9}, {"member": "Y", "note": "Its own record lists a doubt.", "r²SCAN": 3.4, "PBEsol": 3.45, "RPBE": 3.22, "optB86b-vdW": 3.39}, {"member": "Zr", "note": "Its own record lists a doubt.", "r²SCAN": 3.19, "PBEsol": 3.49, "RPBE": 3.1, "optB86b-vdW": 3.34}, {"member": "Nb", "note": "Its own record lists a doubt.", "r²SCAN": 2.91, "PBEsol": 3.27, "RPBE": 2.89, "optB86b-vdW": 3.12}, {"member": "Mo (the host's own)", "note": "Its own record lists a doubt.", "r²SCAN": 2.62, "PBEsol": 3.07, "RPBE": 2.67, "optB86b-vdW": 2.91}, {"member": "Ru", "note": "Its own record lists a doubt.", "r²SCAN": 2.61, "PBEsol": 3.14, "RPBE": 2.66, "optB86b-vdW": 2.97}, {"member": "Rh", "note": "Its own record lists a doubt.", "r²SCAN": 2.63, "PBEsol": 3.05, "RPBE": 2.63, "optB86b-vdW": 2.91}, {"member": "Pd", "note": "Its own record lists a doubt.", "r²SCAN": 2.62, "PBEsol": 2.95, "RPBE": 2.54, "optB86b-vdW": 2.81}, {"member": "Ag", "note": "Its own record lists a doubt.", "r²SCAN": 2.85, "PBEsol": 3.15, "RPBE": 2.84, "optB86b-vdW": 3.01}, {"member": "Cd", "note": "Its own record lists a doubt.", "r²SCAN": 3.15, "PBEsol": 3.44, "RPBE": 3.09, "optB86b-vdW": 3.29}, {"member": "In", "note": "Its own record lists a doubt.", "r²SCAN": 3.25, "PBEsol": 3.53, "RPBE": 3.15, "optB86b-vdW": 3.36}, {"member": "Sn", "note": "Its own record lists a doubt.", "r²SCAN": 2.99, "PBEsol": 3.25, "RPBE": 2.82, "optB86b-vdW": 3.05}, {"member": "Sb", "note": "Its own record lists a doubt.", "r²SCAN": 2.72, "PBEsol": 3.17, "RPBE": 2.82, "optB86b-vdW": 3.01}, {"member": "La", "note": "Its own record lists a doubt.", "r²SCAN": 3.48, "PBEsol": 3.64, "RPBE": 3.33, "optB86b-vdW": 3.52}, {"member": "Hf", "note": "Its own record lists a doubt.", "r²SCAN": 3.13, "PBEsol": 3.26, "RPBE": 2.94, "optB86b-vdW": 3.18}, {"member": "Ta", "note": "Its own record lists a doubt.", "r²SCAN": 2.99, "PBEsol": 3.28, "RPBE": 2.9, "optB86b-vdW": 3.15}, {"member": "W", "note": "Its own record lists a doubt.", "r²SCAN": 2.68, "PBEsol": 3.14, "RPBE": 2.72, "optB86b-vdW": 2.98}, {"member": "Re", "note": "Its own record lists a doubt.", "r²SCAN": 2.71, "PBEsol": 3.16, "RPBE": 2.73, "optB86b-vdW": 3.01}, {"member": "Os", "note": "Its own record lists a doubt.", "r²SCAN": 2.85, "PBEsol": 3.31, "RPBE": 2.88, "optB86b-vdW": 3.15}, {"member": "Ir", "note": "Its own record lists a doubt.", "r²SCAN": 2.75, "PBEsol": 3.23, "RPBE": 2.77, "optB86b-vdW": 3.07}, {"member": "Pt", "note": "Its own record lists a doubt.", "r²SCAN": 2.88, "PBEsol": 3.09, "RPBE": 2.79, "optB86b-vdW": 2.95}, {"member": "Au", "note": "Its own record lists a doubt.", "r²SCAN": 3.33, "PBEsol": 3.49, "RPBE": 3.26, "optB86b-vdW": 3.38}, {"member": "Bi", "note": "Its own record lists a doubt.", "r²SCAN": 3.09, "PBEsol": 3.38, "RPBE": 3.07, "optB86b-vdW": 3.24}], "agreement": {"margin": 0.05, "PBEsol against r²SCAN": {"on_each_member's_sign": {"agree": 41, "disagree": 0}, "on_each_pair's_order": {"agree": 631, "disagree": 31, "too_close_to_tell": 158}, "mean_difference": 0.278, "mean_absolute_difference_as_percent_of_the_mean_size": 9.8, "mean_absolute_difference_in_changes_between_members_as_percent_of_their_mean_size": 46.8}, "RPBE against r²SCAN": {"on_each_member's_sign": {"agree": 41, "disagree": 0}, "on_each_pair's_order": {"agree": 676, "disagree": 11, "too_close_to_tell": 133}, "mean_difference": -0.0607, "mean_absolute_difference_as_percent_of_the_mean_size": 3.0, "mean_absolute_difference_in_changes_between_members_as_percent_of_their_mean_size": 29.1}, "optB86b-vdW against r²SCAN": {"on_each_member's_sign": {"agree": 41, "disagree": 0}, "on_each_pair's_order": {"agree": 653, "disagree": 22, "too_close_to_tell": 145}, "mean_difference": 0.147, "mean_absolute_difference_as_percent_of_the_mean_size": 5.5, "mean_absolute_difference_in_changes_between_members_as_percent_of_their_mean_size": 37.6}}}, {"quantity": "the activation energy at a fixed concentration of vacancies, in eV", "methods_and_checks": ["Calculated in the DFT code at 0 K, at r²SCAN's structures, which began from a learned potential's search. The other methods are single points. In compounds, activation energies were on average 51% off the measured ones, and 9 of 10 were too high. That misses our mark for the values."], "members": [{"member": "Li", "note": "Its own record lists a doubt.", "r²SCAN": 2.37, "PBEsol": 2.87, "RPBE": 2.45, "optB86b-vdW": 2.69}, {"member": "Be", "note": "Its own record lists a doubt.", "r²SCAN": 1.9, "PBEsol": 2.24, "RPBE": 1.86, "optB86b-vdW": 2.08}, {"member": "Na", "note": "Its own record lists a doubt.", "r²SCAN": 2.54, "PBEsol": 2.85, "RPBE": 2.43, "optB86b-vdW": 2.72}, {"member": "Mg", "note": "Its own record lists a doubt.", "r²SCAN": 2.53, "PBEsol": 2.94, "RPBE": 2.52, "optB86b-vdW": 2.79}, {"member": "Al", "note": "Its own record lists a doubt.", "r²SCAN": 2.33, "PBEsol": 2.7, "RPBE": 2.3, "optB86b-vdW": 2.55}, {"member": "Si", "note": "Its own record lists a doubt.", "r²SCAN": 1.51, "PBEsol": 2.22, "RPBE": 1.6, "optB86b-vdW": 1.92}, {"member": "K", "note": "Its own record lists a doubt.", "r²SCAN": 1.94, "PBEsol": 2.52, "RPBE": 2.04, "optB86b-vdW": 2.33}, {"member": "Ca", "note": "Its own record lists a doubt.", "r²SCAN": 2.44, "PBEsol": 2.79, "RPBE": 2.42, "optB86b-vdW": 2.67}, {"member": "Sc", "note": "Its own record lists a doubt.", "r²SCAN": 2.52, "PBEsol": 2.85, "RPBE": 2.42, "optB86b-vdW": 2.73}, {"member": "Ti", "note": "Its own record lists a doubt.", "r²SCAN": 2.56, "PBEsol": 3.02, "RPBE": 2.6, "optB86b-vdW": 2.87}, {"member": "V", "note": "Its own record lists a doubt.", "r²SCAN": 2.34, "PBEsol": 2.66, "RPBE": 2.28, "optB86b-vdW": 2.55}, {"member": "Cr", "note": "Its own record lists a doubt.", "r²SCAN": 2.33, "PBEsol": 2.59, "RPBE": 2.23, "optB86b-vdW": 2.46}, {"member": "Fe", "note": "Its own record lists a doubt.", "r²SCAN": 2.21, "PBEsol": 2.44, "RPBE": 2.14, "optB86b-vdW": 2.34}, {"member": "Co", "note": "Its own record lists a doubt.", "r²SCAN": 2.26, "PBEsol": 2.35, "RPBE": 2.11, "optB86b-vdW": 2.27}, {"member": "Ni", "note": "Its own record lists a doubt.", "r²SCAN": 2.12, "PBEsol": 2.19, "RPBE": 1.86, "optB86b-vdW": 2.08}, {"member": "Cu", "note": "Its own record lists a doubt.", "r²SCAN": 2.23, "PBEsol": 2.61, "RPBE": 2.26, "optB86b-vdW": 2.48}, {"member": "Zn", "note": "Its own record lists a doubt.", "r²SCAN": 2.46, "PBEsol": 3.09, "RPBE": 2.59, "optB86b-vdW": 2.91}, {"member": "Ga", "note": "Its own record lists a doubt.", "r²SCAN": 2.39, "PBEsol": 2.89, "RPBE": 2.42, "optB86b-vdW": 2.71}, {"member": "Ge", "note": "Its own record lists a doubt.", "r²SCAN": 1.68, "PBEsol": 2.26, "RPBE": 1.81, "optB86b-vdW": 2.09}, {"member": "Y", "note": "Its own record lists a doubt.", "r²SCAN": 2.38, "PBEsol": 2.75, "RPBE": 2.4, "optB86b-vdW": 2.65}, {"member": "Zr", "note": "Its own record lists a doubt.", "r²SCAN": 2.53, "PBEsol": 3.02, "RPBE": 2.57, "optB86b-vdW": 2.84}, {"member": "Nb", "note": "Its own record lists a doubt.", "r²SCAN": 2.65, "PBEsol": 3.11, "RPBE": 2.7, "optB86b-vdW": 2.95}, {"member": "Ru", "note": "Its own record lists a doubt.", "r²SCAN": 2.39, "PBEsol": 2.88, "RPBE": 2.43, "optB86b-vdW": 2.72}, {"member": "Rh", "note": "Its own record lists a doubt.", "r²SCAN": 2.15, "PBEsol": 2.72, "RPBE": 2.27, "optB86b-vdW": 2.57}, {"member": "Pd", "note": "Its own record lists a doubt.", "r²SCAN": 2.19, "PBEsol": 2.71, "RPBE": 2.24, "optB86b-vdW": 2.54}, {"member": "Ag", "note": "Its own record lists a doubt.", "r²SCAN": 2.28, "PBEsol": 2.75, "RPBE": 2.31, "optB86b-vdW": 2.58}, {"member": "Cd", "note": "Its own record lists a doubt.", "r²SCAN": 2.32, "PBEsol": 2.78, "RPBE": 2.32, "optB86b-vdW": 2.61}, {"member": "In", "note": "Its own record lists a doubt.", "r²SCAN": 2.25, "PBEsol": 2.68, "RPBE": 2.24, "optB86b-vdW": 2.5}, {"member": "Sn", "note": "Its own record lists a doubt.", "r²SCAN": 1.85, "PBEsol": 2.21, "RPBE": 1.77, "optB86b-vdW": 2.01}, {"member": "Sb", "note": "Its own record lists a doubt.", "r²SCAN": 1.51, "PBEsol": 2.13, "RPBE": 1.75, "optB86b-vdW": 1.94}, {"member": "La", "note": "Its own record lists a doubt.", "r²SCAN": 1.57, "PBEsol": 2.22, "RPBE": 1.81, "optB86b-vdW": 2.02}, {"member": "Hf", "note": "Its own record lists a doubt.", "r²SCAN": 2.46, "PBEsol": 2.92, "RPBE": 2.46, "optB86b-vdW": 2.78}, {"member": "Ta", "note": "Its own record lists a doubt.", "r²SCAN": 2.64, "PBEsol": 3.03, "RPBE": 2.62, "optB86b-vdW": 2.88}, {"member": "W", "note": "Its own record lists a doubt.", "r²SCAN": 2.55, "PBEsol": 2.98, "RPBE": 2.58, "optB86b-vdW": 2.82}, {"member": "Re", "note": "Its own record lists a doubt.", "r²SCAN": 2.5, "PBEsol": 2.88, "RPBE": 2.5, "optB86b-vdW": 2.75}, {"member": "Os", "note": "Its own record lists a doubt.", "r²SCAN": 2.49, "PBEsol": 2.93, "RPBE": 2.53, "optB86b-vdW": 2.78}, {"member": "Ir", "note": "Its own record lists a doubt.", "r²SCAN": 2.12, "PBEsol": 2.66, "RPBE": 2.17, "optB86b-vdW": 2.48}, {"member": "Pt", "note": "Its own record lists a doubt.", "r²SCAN": 1.96, "PBEsol": 2.43, "RPBE": 2.02, "optB86b-vdW": 2.28}, {"member": "Au", "note": "Its own record lists a doubt.", "r²SCAN": 2.07, "PBEsol": 2.46, "RPBE": 2.07, "optB86b-vdW": 2.31}, {"member": "Bi", "note": "Its own record lists a doubt.", "r²SCAN": 1.6, "PBEsol": 2.19, "RPBE": 1.82, "optB86b-vdW": 2.01}], "agreement": {"margin": 0.05, "PBEsol against r²SCAN": {"on_each_member's_sign": {"agree": 40, "disagree": 0}, "on_each_pair's_order": {"agree": 604, "disagree": 30, "too_close_to_tell": 146}, "mean_difference": 0.435, "mean_absolute_difference_as_percent_of_the_mean_size": 19.5, "mean_absolute_difference_in_changes_between_members_as_percent_of_their_mean_size": 42.9}, "RPBE against r²SCAN": {"on_each_member's_sign": {"agree": 40, "disagree": 0}, "on_each_pair's_order": {"agree": 630, "disagree": 9, "too_close_to_tell": 141}, "mean_difference": 0.02, "mean_absolute_difference_as_percent_of_the_mean_size": 3.3, "mean_absolute_difference_in_changes_between_members_as_percent_of_their_mean_size": 30.6}, "optB86b-vdW against r²SCAN": {"on_each_member's_sign": {"agree": 40, "disagree": 0}, "on_each_pair's_order": {"agree": 631, "disagree": 19, "too_close_to_tell": 130}, "mean_difference": 0.278, "mean_absolute_difference_as_percent_of_the_mean_size": 12.6, "mean_absolute_difference_in_changes_between_members_as_percent_of_their_mean_size": 34.2}}}, {"quantity": "the binding energy of the lowest pair of the guest and a vacancy, positive where they attract, in eV", "methods_and_checks": ["Calculated in the DFT code at 0 K, at r²SCAN's structures, which began from a learned potential's search. The other methods are single points. In compounds, activation energies were on average 51% off the measured ones, and 9 of 10 were too high. That misses our mark for the values."], "members": [{"member": "Li", "note": "Its own record lists a doubt.", "r²SCAN": -0.01, "PBEsol": -0.13, "RPBE": 0.0, "optB86b-vdW": -0.11}, {"member": "Be", "note": "Its own record lists a doubt.", "r²SCAN": 1.17, "PBEsol": 1.03, "RPBE": 1.06, "optB86b-vdW": 1.1}, {"member": "Na", "note": "Its own record lists a doubt.", "r²SCAN": 0.22, "PBEsol": 0.09, "RPBE": 0.25, "optB86b-vdW": 0.11}, {"member": "Mg", "note": "Its own record lists a doubt.", "r²SCAN": 0.35, "PBEsol": 0.29, "RPBE": 0.36, "optB86b-vdW": 0.29}, {"member": "Al", "note": "Its own record lists a doubt.", "r²SCAN": 0.44, "PBEsol": 0.44, "RPBE": 0.44, "optB86b-vdW": 0.43}, {"member": "Si", "note": "Its own record lists a doubt.", "r²SCAN": 1.55, "PBEsol": 1.0, "RPBE": 1.25, "optB86b-vdW": 1.21}, {"member": "K", "note": "Its own record lists a doubt.", "r²SCAN": 0.98, "PBEsol": 0.64, "RPBE": 0.87, "optB86b-vdW": 0.7}, {"member": "Ca", "note": "Its own record lists a doubt.", "r²SCAN": 0.76, "PBEsol": 0.51, "RPBE": 0.67, "optB86b-vdW": 0.55}, {"member": "Sc", "note": "Its own record lists a doubt.", "r²SCAN": 0.53, "PBEsol": 0.32, "RPBE": 0.44, "optB86b-vdW": 0.35}, {"member": "Ti", "note": "Its own record lists a doubt.", "r²SCAN": 0.19, "PBEsol": 0.08, "RPBE": 0.14, "optB86b-vdW": 0.1}, {"member": "V", "note": "Its own record lists a doubt.", "r²SCAN": 0.0, "PBEsol": -0.03, "RPBE": -0.04, "optB86b-vdW": -0.05}, {"member": "Cr", "note": "Its own record lists a doubt.", "r²SCAN": 0.21, "PBEsol": -0.05, "RPBE": 0.11, "optB86b-vdW": 0.0}, {"member": "Fe", "note": "Its own record lists a doubt.", "r²SCAN": 0.13, "PBEsol": -0.09, "RPBE": 0.03, "optB86b-vdW": -0.05}, {"member": "Co", "note": "Its own record lists a doubt.", "r²SCAN": 0.03, "PBEsol": -0.07, "RPBE": 0.03, "optB86b-vdW": -0.05}, {"member": "Ni", "note": "Its own record lists a doubt.", "r²SCAN": 0.25, "PBEsol": 0.4, "RPBE": 0.44, "optB86b-vdW": 0.41}, {"member": "Cu", "note": "Its own record lists a doubt.", "r²SCAN": 0.31, "PBEsol": 0.2, "RPBE": 0.32, "optB86b-vdW": 0.23}, {"member": "Zn", "note": "Its own record lists a doubt.", "r²SCAN": 0.48, "PBEsol": 0.26, "RPBE": 0.41, "optB86b-vdW": 0.3}, {"member": "Ga", "note": "Its own record lists a doubt.", "r²SCAN": 0.7, "PBEsol": 0.6, "RPBE": 0.65, "optB86b-vdW": 0.6}, {"member": "Ge", "note": "Its own record lists a doubt.", "r²SCAN": 1.1, "PBEsol": 0.77, "RPBE": 0.84, "optB86b-vdW": 0.81}, {"member": "Y", "note": "Its own record lists a doubt.", "r²SCAN": 1.02, "PBEsol": 0.69, "RPBE": 0.83, "optB86b-vdW": 0.74}, {"member": "Zr", "note": "Its own record lists a doubt.", "r²SCAN": 0.66, "PBEsol": 0.47, "RPBE": 0.54, "optB86b-vdW": 0.49}, {"member": "Nb", "note": "Its own record lists a doubt.", "r²SCAN": 0.26, "PBEsol": 0.16, "RPBE": 0.19, "optB86b-vdW": 0.17}, {"member": "Ru", "note": "Its own record lists a doubt.", "r²SCAN": 0.22, "PBEsol": 0.26, "RPBE": 0.24, "optB86b-vdW": 0.25}, {"member": "Rh", "note": "Its own record lists a doubt.", "r²SCAN": 0.48, "PBEsol": 0.32, "RPBE": 0.36, "optB86b-vdW": 0.34}, {"member": "Pd", "note": "Its own record lists a doubt.", "r²SCAN": 0.43, "PBEsol": 0.24, "RPBE": 0.3, "optB86b-vdW": 0.26}, {"member": "Ag", "note": "Its own record lists a doubt.", "r²SCAN": 0.57, "PBEsol": 0.4, "RPBE": 0.54, "optB86b-vdW": 0.44}, {"member": "Cd", "note": "Its own record lists a doubt.", "r²SCAN": 0.83, "PBEsol": 0.66, "RPBE": 0.77, "optB86b-vdW": 0.68}, {"member": "In", "note": "Its own record lists a doubt.", "r²SCAN": 1.0, "PBEsol": 0.85, "RPBE": 0.91, "optB86b-vdW": 0.86}, {"member": "Sn", "note": "Its own record lists a doubt.", "r²SCAN": 1.14, "PBEsol": 1.05, "RPBE": 1.05, "optB86b-vdW": 1.03}, {"member": "Sb", "note": "Its own record lists a doubt.", "r²SCAN": 1.21, "PBEsol": 1.04, "RPBE": 1.07, "optB86b-vdW": 1.07}, {"member": "La", "note": "Its own record lists a doubt.", "r²SCAN": 1.91, "PBEsol": 1.42, "RPBE": 1.52, "optB86b-vdW": 1.5}, {"member": "Hf", "note": "Its own record lists a doubt.", "r²SCAN": 0.67, "PBEsol": 0.34, "RPBE": 0.48, "optB86b-vdW": 0.4}, {"member": "Ta", "note": "Its own record lists a doubt.", "r²SCAN": 0.34, "PBEsol": 0.25, "RPBE": 0.28, "optB86b-vdW": 0.26}, {"member": "W", "note": "Its own record lists a doubt.", "r²SCAN": 0.13, "PBEsol": 0.16, "RPBE": 0.14, "optB86b-vdW": 0.15}, {"member": "Re", "note": "Its own record lists a doubt.", "r²SCAN": 0.21, "PBEsol": 0.28, "RPBE": 0.23, "optB86b-vdW": 0.26}, {"member": "Os", "note": "Its own record lists a doubt.", "r²SCAN": 0.36, "PBEsol": 0.38, "RPBE": 0.35, "optB86b-vdW": 0.37}, {"member": "Ir", "note": "Its own record lists a doubt.", "r²SCAN": 0.63, "PBEsol": 0.57, "RPBE": 0.6, "optB86b-vdW": 0.58}, {"member": "Pt", "note": "Its own record lists a doubt.", "r²SCAN": 0.92, "PBEsol": 0.66, "RPBE": 0.76, "optB86b-vdW": 0.67}, {"member": "Au", "note": "Its own record lists a doubt.", "r²SCAN": 1.26, "PBEsol": 1.03, "RPBE": 1.19, "optB86b-vdW": 1.07}, {"member": "Bi", "note": "Its own record lists a doubt.", "r²SCAN": 1.49, "PBEsol": 1.19, "RPBE": 1.24, "optB86b-vdW": 1.23}], "agreement": {"margin": 0.05, "PBEsol against r²SCAN": {"on_each_member's_sign": {"agree": 35, "disagree": 1, "too_close_to_tell": 4}, "on_each_pair's_order": {"agree": 655, "disagree": 25, "too_close_to_tell": 100}, "mean_difference": -0.161, "mean_absolute_difference_as_percent_of_the_mean_size": 28.1, "mean_absolute_difference_in_changes_between_members_as_percent_of_their_mean_size": 30.1}, "RPBE against r²SCAN": {"on_each_member's_sign": {"agree": 36, "disagree": 0, "too_close_to_tell": 4}, "on_each_pair's_order": {"agree": 687, "disagree": 9, "too_close_to_tell": 84}, "mean_difference": -0.0817, "mean_absolute_difference_as_percent_of_the_mean_size": 15.4, "mean_absolute_difference_in_changes_between_members_as_percent_of_their_mean_size": 20.9}, "optB86b-vdW against r²SCAN": {"on_each_member's_sign": {"agree": 35, "disagree": 0, "too_close_to_tell": 5}, "on_each_pair's_order": {"agree": 671, "disagree": 11, "too_close_to_tell": 98}, "mean_difference": -0.135, "mean_absolute_difference_as_percent_of_the_mean_size": 23.5, "mean_absolute_difference_in_changes_between_members_as_percent_of_their_mean_size": 24.2}}}]}